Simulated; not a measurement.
{"formula": "BaRh3Ga2", "space_group": "P6/mmm", "property": "electric field gradients and quadrupole couplings", "method": {"name": "r²SCAN", "program": "dft", "known_error": "In our tests on 74 crystals, 83 quadrupole couplings of various elements lay typically 10% from the measured ones, and within 25% four times in five, though small ones can be far off."}, "notes": ["The gradients are for atoms at rest. Vzz is the tensor's principal value of largest size. A coupling is the size of eQVzz/h, for the isotope's tabulated quadrupole moment Q (Stone, IAEA, INDC(NDS)-0833, 2021)."], "caution": "Some of these results are doubtful; see the notes after them.", "values": {"sites": {"Ba": {"Vzz_1e21_V_per_m2": 13.6, "asymmetry": 0.0, "isotope": "137Ba", "quadrupole_coupling_size_MHz": 77.3, "highest_NQR_line_MHz": 38.7}, "Rh": {"Vzz_1e21_V_per_m2": -6.72, "asymmetry": 0.71}, "Ga": {"Vzz_1e21_V_per_m2": -8.44, "asymmetry": 0.0, "Vzz_axis": "along c", "isotope": "69Ga", "quadrupole_coupling_size_MHz": 34.9, "highest_NQR_line_MHz": 17.4}}}, "structure": {"cell": {"a": 5.811, "c": 3.755}, "sites": [["Ba", "1a", 0, 0, 0], ["Rh", "3g", 0.5, 0, 0.5], ["Ga", "2c", "1/3", "2/3", 0]], "relaxed_in": "r²SCAN", "starting_structure": "a calculated one from the Alexandria database"}, "ground_state": {"method": "r²SCAN", "program": "dft", "energy_above_hull_meV_per_atom": 0, "magnetic_order": "none"}, "notes_on_the_results": {"notes": ["By Löwdin's projections, Ga's p orbital along the axis of Vzz holds 0.80 electrons, and the two across it 0.64 each on average. These counts move charge from anions to cations, so they compare only between sites with like neighbours, and to about 0.03 electron. In our tests an imbalance of under 0.2 electron followed the gradient poorly.", "At Ba and Rh, a coarser mesh of k-points may change the gradient by up to a quarter, or by 0.04 × 10²¹ V/m² where it is small."]}, "run_times": {"this_property": ["r²SCAN single point with electric field gradients, 2 runs (6 atoms): 19 s (2,057 k-points) and 36 s (4,312 k-points) on 4 vCPUs (AMD EPYC).", "r²SCAN single point (6 atoms, 1,053 k-points): 16 s on 4 vCPUs (AMD EPYC).", "Together these used 4.7 vCPU-minutes."]}}